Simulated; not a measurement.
{"formula": "CeNi4Si", "space_group": "Cmmm", "property": "surface energy and work function", "of": {"face": "(0 1 0)", "terminations": ["CeSi, with Ni at 1.31 Å beneath it as cut", "Ni, with 2 Ni at 0.71 Å beneath it as cut"]}, "method": {"name": "r²SCAN on a slab", "program": "dft", "known_error": "In our r²SCAN tests, work functions were 0.2 eV too low on average and up to 0.7 (37 faces of 16 crystals), and five elements' mean surface energies within 21% of measurement; compounds' are untested."}, "notes": ["The slab has no spin, so any moment that Ce or Ni would take up at the face is left out.", "The surface stress is rough: in our test on one face of a metal, it went from 0.8 to 1.9 N/m with the mesh and the thickness.", "The cut breaks 34.9 Ce–Ni (2.73 to 3.11 Å), 19.9 Ni–Si (2.38 to 2.39 Å) and 5.0 Ni–Ni (2.61 Å) bonds per nm², for the two new faces together.", "The slab's two sides differ, so its energy and stress are their means, and any pair of numbers is in the order of the terminations.", "The slab is bare and stoichiometric. A learned potential (PET-OMat) chose its cut and starting positions, from which r²SCAN relaxed it, with its middle held. A reconstruction may have been missed, and no other thickness was tried.", "The remaining notes are on the crystal's structure and ground state.", "r²SCAN leaves the 4f electron of trivalent Ce at the Fermi level, which can make an insulator a metal. A partly filled 4f shell has several states in r²SCAN, and a calculation can end in one that is up to 0.1 eV per atom above the lowest."], "structure": {"cell": {"a": 5.031, "b": 8.079, "c": 3.991}, "sites": [["Ce", "2a", 0, 0, 0], ["Ni", "4f", 0.25, 0.25, 0.5], ["Ni", "4i", 0, 0.3383, 0], ["Si", "2c", 0.5, 0, 0.5]], "relaxed_in": "r²SCAN", "starting_structure": "a calculated one from the Materials Project", "slab": {"atoms": 24, "thickness_A": 16.2, "surface_cell": {"a": 3.99, "b": 5.03, "gamma": 90.0}}}, "values": {"mean_surface_energy_J_per_m2": 1.82, "work_function_eV": [3.08, 4.95], "mean_tensile_surface_stress_averaged_over_directions_N_per_m": 1.1, "outer_atoms_move_out_from_slab_middle_A": [{"Ce": -0.06, "Si": -0.07}, {"Ni": -0.37}]}, "ground_state": {"method": "r²SCAN", "program": "dft", "energy_above_hull_meV_per_atom": 0, "magnetic_order": "none"}, "run_times": {"this_property": ["The learned potential PET-OMat, first guess at the structure, which DFT may not use (6 atoms): 12 s on 4 vCPUs (AMD EPYC).", "The learned potential PET-OMat, screening and relaxations of candidate slabs, 3 runs (at most 112 atoms): from 42 s (1 face) to 3.9 min (12 faces) on 16 vCPUs (AMD EPYC), summing to 5.4 min.", "r²SCAN relaxation in a fixed cell, 3 runs (24 atoms, cell with vacuum): from 31 s (80 k-points, 5 steps) to 97 s (80 k-points, 4 steps) on 16 vCPUs, summing to 3.3 min.", "r²SCAN single point, 5 runs: from 32 s (6 atoms, 2,618 k-points) to 1.8 min (24 atoms, 168 k-points, cell with vacuum) on 16 vCPUs (Intel Xeon), summing to 5.0 min.", "r²SCAN single point (6 atoms, 2,448 k-points): 40 s on 4 vCPUs (Intel Xeon).", "Together these used 3.7 vCPU-hours.", "These runs were for 3 cuts of its faces together."]}}